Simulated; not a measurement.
{"formula": "Fe2RhCl8", "space_group": "Cm", "property": "orbital make-up of the electronic states", "method": {"name": "r²SCAN+U+rVV10 (U = 2.5 eV on Fe), with Löwdin's projections of the states", "program": "our DFT code", "known_error": "In our tests on eleven compounds of Cr to Ni, VASP's U, which acts on other orbitals than our DFT code's, gave the d states 1 to 9 points more of the valence edge, in one made the lowest empty state another band's, and moved the d states' centre up by up to 0.4 eV and the anion's p down by up to 0.6 in the five where those were compared, while another choice of orbitals often changes a share by 10 to 60% of itself."}, "notes": ["Our DFT code projects the states on free atoms' orbitals, made orthogonal by Löwdin's method, and our own script averages over energy, so counts and shares are approximate.", "A shell's centre is the mean energy of the middle 80% of its filled states, over all its element's atoms, and its marks are the means around their 10% and 90% points. Its count includes its share of the bonds, so a formally empty shell has one too.", "Energies are from the valence-band top, and states are counted down to −12 eV, or −17 for Cl 3p. A shell may have gaps between its marks, so its centre is a mean and needn't be a level. Weight in a distant band can pull a mark far out, and the centre too.", "The U lowers the filled states of the shell that it acts on and raises the empty ones, so these figures depend on its size.", "The shares of the highest filled and the lowest empty state are means over any states that are degenerate with them. Those within 0.3 eV can differ, since a flatter band nearby can outweigh that state.", "The rest of the states lies in shells that aren't named, such as most elements' outer s, or in no orbital, as between the atoms. Most metals' empty p shells aren't projected on, so their neighbours' counts and shares take in part of that weight.", "The remaining notes are on the crystal's structure and ground state.", "In our tests on five chlorides and bromides, the gap in r²SCAN with a U was up to 1.5 eV too narrow.", "r²SCAN+U+rVV10 can choose the wrong magnetic order, or give one to a crystal that really has none.", "With a U, an order of the d orbitals can distort a crystal far more than it really does."], "caution": "The crystal's structure or ground state is in some doubt; see the notes after the results.", "values": {"filled_shells": {"Fe 3d": {"electrons_per_atom": 6.0, "centre_eV": -5.08, "lower_mark_eV": -7.6, "upper_mark_eV": -1.1}, "Rh 4d": {"electrons_per_atom": 7.6, "centre_eV": -2.63, "lower_mark_eV": -5.2, "upper_mark_eV": -0.7}, "Cl 3p": {"electrons_per_atom": 5.4, "centre_eV": -3.06, "lower_mark_eV": -5.2, "upper_mark_eV": -1.2}}, "shares_within_0.3_eV_of_the_valence_band_top_percent": {"Fe 3d": 80, "Cl 3p": 12, "Rh 4d": 6, "the rest": 2}, "shares_within_0.3_eV_of_the_conduction_band_bottom_percent": {"Fe 3d": 74, "Cl 3p": 19, "Rh 4d": 4, "the rest": 2}, "shares_of_the_highest_filled_state_percent": {"Fe 3d": 83, "Cl 3p": 13, "Rh 4d": 2, "the rest": 2}, "shares_of_the_lowest_empty_state_percent": {"Fe 3d": 73, "Cl 3p": 14, "Rh 4d": 11, "the rest": 3}}, "structure": {"cell": {"a": 13.212, "b": 6.887, "c": 5.985, "beta": 90.67}, "sites": [["Fe", "2a", 0, 0, 0], ["Fe", "2a", 0.3186, 0, 0.8626], ["Rh", "2a", 0.1508, 0, 0.4319], ["Cl", "2a", 0.3056, 0, 0.2471], ["Cl", "2a", 0.479, 0, 0.7665], ["Cl", "2a", 0.8428, 0, 0.0888], ["Cl", "2a", 0.9948, 0, 0.6234], ["Cl", "4b", 0.0841, 0.2399, 0.1855], ["Cl", "4b", 0.2177, 0.2341, 0.6716]], "relaxed_in": "r²SCAN+U+rVV10 (U = 2.5 eV on Fe)", "starting_structure": "a calculated one from the Alexandria database"}, "ground_state": {"method": "r²SCAN+U+rVV10", "program": "our DFT code", "energy_above_hull_meV_per_atom": 110, "magnetic_order": "antiferromagnetic", "kind_of_order_is_decided_in_this_method": false}, "notes_on_the_results": {"notes": ["The remaining notes are on the crystal's structure and ground state.", "The crystal's relaxation began in space group C2/m with 11 atoms in the primitive cell, and didn't keep that symmetry.", "The magnetic order is undecided, since the lowest states are too close to rank with confidence.", "The electrons with a U may settle in several states, and this is the lowest that a search found in this cell."]}, "run_times": {"this_property": ["Our DFT code, r²SCAN+U+rVV10 single point with density of states (22 atoms, 60 k-points, 400-point k-mesh for the density of states, spin-polarised): 7.5 min on 16 vCPUs (Intel Xeon)."]}}